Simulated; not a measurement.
{"step": "Si2H6* → SiH3SiH2* + H*", "covered_by": "I*, 10 in the cell, or 6.5 a nm²", "face": "TaSi₂(10-12)", "about": "Part of a network of reactions for the thermal atomic layer deposition of TaSi2 on itself. The slab was cut from the crystal at rev-vdW-DF2's lattice (a = 4.800, c = 6.586 Å), and is 7.6 Å thick, with its lowest 52% of atoms held and Si outermost. In rev-vdW-DF2 it had the lowest surface energy of 24 endings of 6 low-index faces that aren't polar, each in its smallest cell, at chemical potentials midway between those of the film's equilibria with its two neighbouring solids. In rev-vdW-DF2's tests of this slab with Cl, CO and an adatom, a finer k-mesh than the energies' moved an energy of adsorption by up to 0.009 eV (0.6%), a wider cell (where the site was the same) by 0.01 eV (0.7%), and more held layers by 0.06 eV (3.8%), where the percentages are of those energies' mean size.", "method": "Plane-wave PAW DFT in our DFT code. rev-vdW-DF2 made the structures and vibrations, from starts that learned potentials proposed, and r²SCAN+rVV10, optB88-vdW and RPBE are single points on those structures. optB88-vdW is close kin to rev-vdW-DF2, so their agreement shows little. RPBE has no dispersion, so it binds large fragments too weakly, to the slab and to each other. A star marks what is adsorbed. Energies are electronic, with no zero-point energy unless they say so. PET-MAD ran with D3 dispersion. The slab is Ta27Si60, with its lowest 45 atoms held, in a cell of 1.53 nm² by 25 Å, with a dipole correction. Its k-mesh is 2×2 shifted for structures and 3×3 shifted for energies, which are extrapolated from a Gaussian smearing of 0.2 eV. Each energy had a search for lower electronic states. rev-vdW-DF2's also tested for a magnet, and the other methods have spin only where it found one. In a bond or a structure the slab's atoms are marked (s) and the layer's (l), and z is from the slab's highest atom under the layer alone. Atoms count as bonded within 1.22 times the sum of their covalent radii plus 0.1 Å, and hollows of different stacking aren't told apart. Wavenumbers are with the slab held still, so by the reduced mass the stretch of a bond to one of its atoms is too low, by up to about half where that atom is much the lighter. The layer is held still too, so the stretch of a heavy atom's bond to one of its light atoms can be several times too low. The layer's copies are spectators, and whatever the equation names is added to them. Every structure has that same count, which stay whole on the slab but are arranged anew, and its energy is taken against the layer alone, as its own search arranged it, which needn't be the lowest way. What is added can squeeze the spectators into the rest of a small cell, which can cost more than on a wide face at this coverage. Only a metal atom that is added, bare or in a complex, may bond to spectators, and not if one of its ligands is their like. Any other bond to one counts as another species, and so as another step. Whether such a layer would form, or last at a process's temperature, isn't tested here. Each reactant and product is at its lowest found, in a cell of its own with the whole layer. But Si2H6* was sought by landing the free molecule, so a lower form may lie behind a barrier. A path may pass through such a form, and the values still count from the given one.", "the_layer_alone_in_rev-vdW-DF2": {"copies_by_their_bonds": {"I to 1 Si and 1 Ta": 5, "I to 1 Si": 4, "I to 1 Ta": 1}, "it_rebuilds_the_face": "It moves atoms of the slab by up to about 0.8 Å."}, "search": "The learned potential PET-MAD began 18 scans and 40 guesses with the bonds half made, tried tops in 64 further arrangements of the spectators, and refined the lowest. DFT tried 1 of its lowest paths, and a lower one may exist. Moves between sites, of the spectators too, are taken to be faster than the step.", "known_errors": ["Against 15 barriers of small molecules on Ru, Rh, Ir and NiAl, derived from measurements (three are those of functionals that match molecular beams, one of them RPBE), the mean absolute error was 0.41 eV (46% of the mean size) in rev-vdW-DF2, 0.50 (55%) in r²SCAN+rVV10, 0.35 (39%) in optB88-vdW and 0.16 (18%) in RPBE. On average rev-vdW-DF2 put the 7 from the gas 0.56 eV (77%) too low, the 5 splittings on the surface 0.29 eV (31%) too low and the 3 recombinations 0.28 eV (22%) too high. In rev-vdW-DF2, 29 differences between them of over 0.2 eV (0.87 on average) were 58% off, and 86% had the right sign. So rev-vdW-DF2 missed our pass mark (0.2 eV and 25%, with differences under 50% off and 85% right in sign). RPBE met it. Trends between faces are barely tested. No measured case had a halogen, a precursor or a large ligand, or was on Mo or a silicide.", "That check is of clean faces. Among spectators only two values were checked, water's binding among O on Ru and CO's barrier to burning among O on Rh (with 0.44 of a layer, against the measured 0.5), and the mean absolute error was 0.18 eV (20% of the mean size) in rev-vdW-DF2, 0.33 (37%) in r²SCAN+rVV10, 0.18 (21%) in optB88-vdW and 0.27 (30%) in RPBE. These are too few for a pass.", "A lower arrangement may exist. A fragment that is no step's reactant has seldom had such a start.", "Of 161 random states and tops on covered faces, a search twice as long from another seed found one lower by over 0.1 eV for 29 (18%), by 1.12 eV at most, and only a higher one for 25. It found one for 1 of the 2 that had none.", "In 14 random cases with no spin in the narrower cells, VASP's r²SCAN+rVV10 gave the saddles' heights over their two ends within 0.008 eV of this program's on average (1.0% of their mean size), and 0.04 eV at worst."], "outcome": "The top is a saddle that was converged on DFT's forces, with a negative curvature along its mode. DFT relaxations from its two sides gave the structures before and after it. Those could stop at 0.05 eV/Å, so either may be a shelf and no true minimum.", "top_above_the_reactants_eV": {"covered": {"rev-vdW-DF2": 1.19, "r²SCAN+rVV10": 1.3, "optB88-vdW": 1.37, "RPBE": 1.99, "range": "0.80 eV, 55% of their mean size (0.18 eV without RPBE)"}, "clean": {"rev-vdW-DF2": 0.17, "r²SCAN+rVV10": 0.21, "optB88-vdW": 0.18, "RPBE": 0.16}}, "top_above_the_free_molecule_eV": {"covered": {"rev-vdW-DF2": 0.85, "r²SCAN+rVV10": 0.91, "optB88-vdW": 0.96, "RPBE": 2.14, "range": "1.29 eV, 106% of their mean size (0.11 eV without RPBE)", "signs": "agree"}, "clean": {"rev-vdW-DF2": -1.24, "r²SCAN+rVV10": -1.38, "optB88-vdW": -0.98, "RPBE": -0.28}}, "top_above_the_products_eV": {"covered": {"rev-vdW-DF2": 0.4, "r²SCAN+rVV10": 0.36, "optB88-vdW": 0.38, "RPBE": 0.27, "range": "0.13 eV, 37% of their mean size (0.04 eV without RPBE)"}, "clean": {"rev-vdW-DF2": 0.63, "r²SCAN+rVV10": 0.76, "optB88-vdW": 0.48, "RPBE": 0.51}}, "reaction_energy_eV": {"covered": {"rev-vdW-DF2": 0.79, "r²SCAN+rVV10": 0.94, "optB88-vdW": 0.99, "RPBE": 1.71, "range": "0.92 eV, 83% of their mean size (0.20 eV without RPBE)", "signs": "agree"}}, "rise_of_the_top_from_the_clean_face_eV": {"rev-vdW-DF2": 2.09, "r²SCAN+rVV10": 2.29, "optB88-vdW": 1.94, "RPBE": 2.42, "range": "0.48 eV, 22% of their mean size (0.35 eV without RPBE)", "signs": "agree"}, "rates": {"about": "By transition-state theory, at kT/h over the highest in free energy of the top and the two sides, with no tunnelling, diffusion or count of equivalent paths. Where two fragments meet, a constant is per site, and is to be multiplied by both coverages. The adsorbate's atoms vibrate harmonically on a rigid slab, with imaginary modes and those under 50 cm⁻¹ raised to that, which understates the entropy of what is loosely bound. They leave out the layer's own vibrations and the entropy of its arrangements.", "°C": [200, 300, 400], "forward": {"rev-vdW-DF2_zero_point_change_to_the_top_eV": -0.06, "rev-vdW-DF2_prefactor_over_the_top_at_300_°C_per_s": "2.4e+10", "log10_rate_constant_per_s": {"rev-vdW-DF2": [-1.7, 0.4, 1.8], "r²SCAN+rVV10": [-2.8, -0.5, 1.1], "optB88-vdW": [-3.6, -1.2, 0.5], "RPBE": [-10.2, -6.6, -4.1], "range": [8.5, 7.0, 5.9], "range_without_RPBE": [1.9, 1.6, 1.3]}}, "backward": {"rev-vdW-DF2_zero_point_change_to_the_top_eV": -0.05, "rev-vdW-DF2_prefactor_over_the_top_at_300_°C_per_s": "1.8e+12", "log10_rate_constant_per_s": {"rev-vdW-DF2": [8.5, 9.2, 9.7], "r²SCAN+rVV10": [8.9, 9.5, 10.0], "optB88-vdW": [8.7, 9.4, 9.8], "RPBE": [9.8, 10.3, 10.6], "range": [1.3, 1.1, 0.9], "range_without_RPBE": [0.4, 0.3, 0.3]}}, "from_the_gas": {"about": "Of an ideal gas that is trapped at every collision, and then either leaves or takes this step, on 15 sites a nm². It assumes a free way to where the path begins, which may be a ready hole in the layer, so the real chance may be orders of magnitude lower.", "collisions_per_site_and_s_at_10_Pa": [10000.0, 9300.0, 8600.0], "log10_chance_per_collision_if_the_way_in_is_free": {"rev-vdW-DF2": [-13.5, -11.8, -10.6], "r²SCAN+rVV10": [-14.1, -12.3, -11.1], "optB88-vdW": [-14.7, -12.8, -11.5], "RPBE": [-27.2, -23.2, -20.3], "range": [13.7, 11.4, 9.7], "range_without_RPBE": [1.2, 1.0, 0.9]}}}, "in_rev-vdW-DF2": {"apart": {"Si2H6*": "it lies clear of the slab", "H*": "H to 2 Ta", "SiH3SiH2*": "Si to 1 Si"}, "along_the_path": {"before": {"eV_against_the_top_on_the_structures_mesh": -0.02, "parting_Si5–H7_Å": 1.69, "bonded": "Si to 1 Si and 2 Ta; H to 1 Ta (×2)"}, "top": {"eV_against_the_top_on_the_structures_mesh": 0.0, "parting_Si5–H7_Å": 1.94, "bonded": "Si to 1 Si and 2 Ta; H to 1 Ta (×2)"}, "after": {"eV_against_the_top_on_the_structures_mesh": -0.19, "parting_Si5–H7_Å": 2.84, "bonded": "Si to 2 Si and 2 Ta; H to 1 Si and 1 Ta; H to 1 Ta"}}, "at_the_top": {"bonds_to_the_slab_Å": {"Si5–Ta(s)": [2.73, 2.75], "Si5–Si(s)": [2.75], "H7–Ta(s)": [1.83], "H8–Ta(s)": [1.89]}, "own_bonds_Å": {"Si1–H2": 1.49, "Si1–H3": 1.5, "Si1–H4": 1.5, "Si1–Si5": 2.38, "Si5–H6": 1.5, "Si5–H8": 1.75}, "bader_charge_e": -0.56, "bader_charges_e": {"Si1": 2.0, "H2": -0.66, "H3": -0.64, "H4": -0.64, "Si5": 0.91, "H6": -0.63, "H7": -0.39, "H8": -0.51}, "work_function_eV": {"the_layer_alone": 4.92, "with_it": 4.94}, "wavenumbers_cm-1": "177i 87 116 165 185 212 272 425 456 477 520 534 722 818 853 892 922 1002 1466 1629 2073 2125 2139 2171", "to_the_nearest_spectators_Å": ["H6–I(l) 2.69", "H7–I(l) 2.84", "H8–I(l) 3.23"], "structure_Å": "Si1 0.00 0.00 3.28; H2 -0.86 -1.17 3.60; H3 -0.73 1.26 3.61; H4 1.23 -0.07 4.13; Si5 0.97 0.45 1.16; H6 1.90 1.30 1.99; H7 0.52 2.23 0.53; H8 2.22 -0.76 1.05; Ta(s) 0.81 1.77 -1.22; Ta(s) 2.14 -1.05 -0.81; Si(s) 3.18 1.26 -0.27; I(l) 4.48 2.02 1.73; I(l) 1.20 4.47 2.14; I(l) 2.93 -3.30 2.92"}}, "notes": ["Si2H6* is bound differently on the clean face (Si to 1 Si and 2 Ta; H to 1 Ta; Si to 1 Si and 1 Ta; H to 1 Si), so the two faces' values are of unlike states.", "On the clean face, the saddle's mode hardly changes the reacting Si–H distance, so it's mainly another motion, such as a turn, a slide or an approach to the slab.", "In RPBE the reactant lies above the free molecule at this structure, so barriers and rates from that state mean little there."], "doubts": ["The barrier to getting through the layer from the gas has no estimate here, and may be what limits this step.", "Some of these results are doubtful; see the notes after them."], "notes_on_the_results": {"doubts": ["Si2H6*, with the layer, moves an atom of the slab by about 0.89 Å, so it doesn't simply lie on the face as that was cut.", "In rev-vdW-DF2 1 of 6 starts of Si2H6* didn't stay as they were. The lowest of those became SiH3SiH2* + H*, 0.58 eV above the given state, which may be short-lived.", "On PET-MAD 13 of 40 starts of Si2H6* on the clean face broke up, so it may split as it lands. Its state is only the lowest that stayed whole.", "H*, with the layer, moves an atom of the slab by about 0.83 Å, so it doesn't simply lie on the face as that was cut.", "SiH3SiH2*, with the layer, moves an atom of the slab by about 0.81 Å, so it doesn't simply lie on the face as that was cut.", "In rev-vdW-DF2 2 of 6 starts of SiH3SiH2* didn't stay as they were. The lowest of those bonded to a spectator, or changed or pushed off one, 0.11 eV below the given state, which may be short-lived.", "The top, with the layer, moves an atom of the slab by about 1.1 Å, so it doesn't simply lie on the face as that was cut."]}, "run_times": ["a search for a fragment's layers with the learned potential PET-MAD (103 atoms): 1,424 s on 16 vCPUs (AMD EPYC).", "anneals by molecular dynamics, and relaxations with a learned potential, and not DFT (97 atoms): 120 s on one shared H100.", "relaxations with a learned potential, and not DFT (97 atoms): 1 s on one shared H100.", "rev-vdW-DF2 relaxation of a slab in our DFT code, 5 runs (97 atoms): 125 to 141 s each on 16 vCPUs (AMD EPYC).", "rev-vdW-DF2 single point on a slab in our DFT code, with a search for lower electronic states, 4 runs (97 to 105 atoms): 39 to 442 s each on 16 vCPUs (AMD EPYC).", "a search for a fragment's poses with the learned potential PET-MAD (95 atoms): 487 s on 16 vCPUs (AMD EPYC).", "a search for a step's saddles with the learned potential PET-MAD, 2 runs (95 to 105 atoms): 728 to 989 s each on 16 vCPUs (AMD EPYC, Intel Xeon).", "a search for a fragment's poses among spectators with the learned potential PET-MAD (105 atoms): 1,037 s on 16 vCPUs (AMD EPYC).", "rev-vdW-DF2 search for a saddle and its ends in our DFT code, with the learned potential PET-MAD choosing the steps, 3 runs (105 atoms): 404 to 1,317 s each on 16 vCPUs (AMD EPYC, Intel Xeon).", "r²SCAN+rVV10 single point on a slab in our DFT code, with a search for lower electronic states, 2 runs (97 to 105 atoms): 204 to 289 s each on 16 vCPUs (AMD EPYC).", "optB88-vdW single point on a slab in our DFT code, with a search for lower electronic states, 2 runs (97 to 105 atoms): 68 to 102 s each on 16 vCPUs (AMD EPYC).", "RPBE single point on a slab in our DFT code, with a search for lower electronic states, 2 runs (97 to 105 atoms): 92 to 97 s each on 16 vCPUs (AMD EPYC).", "rev-vdW-DF2 force constants of an adsorbate by finite differences in our DFT code, 2 runs (105 atoms): 499 to 1,121 s each on 16 vCPUs (AMD EPYC, Intel Xeon)."]}